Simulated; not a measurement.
{"formula": "NiPt", "space_group": "I4/mmm", "property": "magnetocrystalline anisotropy and orbital moments", "method": {"name": "r²SCAN with spin–orbit coupling, in the projected form, by second variation, summed by tetrahedra", "program": "dft", "known_error": "On 20 ferromagnetic metals in our tests, given their measured structures and orders, it had the measured easy direction for 16 and the anisotropy constant within a factor of two for 10, but another order can reverse its sign. r²SCAN has no unique form for spins that can tilt. On 60 random magnets with small cells, in the DFT code but with smearing, older PAW data and coarser k-meshes, the spin–orbit part in its multicollinear form, which we trust less, differed from the projected form's by a median of 21%, and had the other sign for 6. In the projected form, second variation came within 10% of self-consistent runs for 56 of the 58 of those that had both."}, "notes": ["The anisotropy is for 0 K, and includes the dipolar energy. We haven't tested the orbital moments against measurements.", "An element's sites are numbered as they come in the structure.", "The remaining notes are on the crystal's structure and ground state.", "r²SCAN can give a metal moments that are too large, or that the real one lacks, and can choose the wrong order."], "caution": "Some of these results are doubtful; see the notes after them.", "structure": {"cell": {"a": 3.774, "c": 14.761}, "sites": [["Ni", "4d", 0, 0.5, 0.25], ["Ni", "4e", 0, 0, 0.1337], ["Pt", "4c", 0, 0.5, 0], ["Pt", "4e", 0, 0, 0.3639]], "relaxed_in": "r²SCAN", "starting_structure": "a calculated one from the Alexandria database"}, "values": {"anisotropy_constant_MJ_per_m3": 0.36, "anisotropy_energy_meV_per_magnetic_atom": 0.059, "easy_axis": "c", "direction_is_clear_of_the_k_point_error": false, "spin_magnetisation_T": 0.51, "orbital_moments_μB": {"spins along c": {"Ni1": 0.049, "Ni2": -0.001, "Pt1": 0.06, "Pt2": 0.102}, "spins along [110]": {"Ni1": 0.037, "Ni2": 0.025, "Pt1": 0.069, "Pt2": 0.095}}}, "measured": ["Measured on NiPt (disordered, Fm-3m): saturation moment per atom 0.25 μB (disordered, vibrating sample magnetometer).", "Measured on Ni0.5Pt0.5 (alloy, Fm-3m): saturation moment per atom 0.22 μB (average moment per atom)."], "ground_state": {"method": "r²SCAN", "program": "dft", "energy_above_hull_meV_per_atom": 51, "magnetic_order": "ferromagnetic"}, "notes_on_the_results": {"notes": ["Spin–orbit coupling is added to the collinear state by second variation. In r²SCAN the spin moments within atomic spheres are Ni1 0.95, Ni2 0.93, Pt1 0.24, Pt2 0.36 μB. The magnetic atoms are taken to be those of Ni1 and Ni2.", "The easy axis comes out as c. Spins at right angles to it, along [110], cost 0.059 meV per magnetic atom more, so K = 0.359 MJ/m³, to within about 0.187 from the k-points and how they are summed. K is too near its error, so which direction is easier isn't settled.", "In meV per magnetic atom, the energy along [110] less that along c is made of +0.038 from spin–orbit coupling in second variation with smearing, +0.023 from removing the smearing and −0.002 from the dipolar fields between the atoms (without a sample's shape). Half the change in each element's spin–orbit energy is Ni −0.156, Pt +0.466. That splits what two elements cause together equally between them, and would add up to the first part if second order were exact. Here the shares add up to +0.310, which is far from it, so they are at best a rough guide to which element causes the anisotropy.", "Orbital moments are means over a site's atoms, projected on orthogonalised (Löwdin) atomic orbitals, in second variation, and positive where parallel to the atom's spin.", "The anisotropy field 2|K|/M would be 1.75 T and the hardness 1.31, but no field, magnetic hardness or energy product is given as a value, since K's sign isn't settled.", "The elements' parts add up to far more than the first part, as second order isn't enough, so second variation may be far off a self-consistent result.", "The dipolar part is summed over the spin density of the run without spin–orbit coupling. It leaves out each atom's field on itself, taking an atom to be all the points that lie nearest to it.", "In its projected form, r²SCAN sees the spin density only along the direction that is being tested, so a tilt of the spins away from that direction has no exchange field.", "By the DFT code's own check, second variation's spin–orbit part may be off even in sign, through terms of higher order in the coupling or too coarse a k-mesh.", "The finest k-mesh has 13,824 points. The directions' energies are summed on it by tetrahedra, which have no smearing but converge more slowly with the k-mesh. The density, the spin and orbital moments and the elements' shares have a Gaussian smearing of 0.1 eV. The PAW data and the cutoff, of 627 eV, are the defaults of the DFT code.", "The remaining notes are on the crystal's structure and ground state.", "The crystal lies 51 meV per atom above another structure of this formula, one from the Materials Project in space group P4/mmm."]}, "run_times": {"this_property": ["r²SCAN single point (8 atoms, 512 k-points, spin-polarised): 18 s on 4 vCPUs (Intel Xeon).", "NumPy and SciPy, dipolar sum over the spin density: 2 s on 4 vCPUs (Intel Xeon).", "r²SCAN single point with force-theorem magnetic anisotropy, continued from the converged state, 3 runs (8 atoms, 512 k-points, spin-polarised): from 56 s to 6.5 min (13,824-point k-mesh for the non-self-consistent bands) on 4 vCPUs (Intel Xeon), summing to 10 min.", "Together these used 43 vCPU-minutes."]}}